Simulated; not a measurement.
{"material": "amorphous As₂₁Ge₅Te₇₄", "family": "selector and phase-change alloys", "design": {"base": "Te", "second": "Ge", "second_percent": 5, "third": "As", "third_percent": 21, "fourth": null, "fourth_percent": 0}, "nominal_atomic_percent": {"As": 21.0, "Ge": 5.0, "Te": 74.0}, "method": "One cell of this glass, which learned potentials quenched from the melt and DFT then relaxed. One cell's values scatter about the glass's. The melts were cooled under a load, which was chosen to bring six trial glasses near their measured densities. So fast a quench leaves more disorder than a real glass has, and the composition may really crystallise or unmix. The cells were relaxed in r²SCAN+rVV10 at one k-point, without spin, first by VASP and then more tightly by our DFT code, which moved this cell's atoms by up to 0.07 Å. The density, the neighbours, the spectrum and HSE06's levels are our DFT code's, of the cells as it left them. The moduli, the formation energy and any dielectric constant are VASP's, of the cells as VASP had left them. A cell counts as relaxed if no force is over 0.15 eV/Å. A learned potential proposes how the ions follow a strain or a field, and directions in which it slides are pinned. That can leave one cell's modulus a fifth too high. The moduli are Voigt's averages, an upper bound. Neighbours are counted within 0.4 Å of the sum of their covalent radii but not across four-membered rings, and their means are over the atoms. The mean bond length averages each kind of bond's median. The formation energy is from the elements' crystals and molecules, whose runs had their own cutoff and k-meshes, with no correction. The electrons' responses are plain r²SCAN's. The spectrum is our DFT code's, of independent electrons on a 2×2×2 mesh, with the empty bands raised by HSE06's shift. Tauc's line is fitted where α is 100,000 to 400,000 per cm. The index is at 1550 nm, from that spectrum alone. The index leaves out the defects' absorption, below the Tauc gap or under 0.25 eV in r²SCAN. From that cut up to the foot of the range of Tauc's fit, or to 0.2 eV above the cut if that is higher, ε₂ is capped by a curve of Tauc's form, (1 − cut/E)², which is scaled to meet the spectrum there, so that ε₂ falls to zero with no step. That shape is a choice. The cut, and the share of ε₂ that the cap keeps, are the whole glass's. A nearly gapless cell's index can be a fifth from the others'. In plain r²SCAN this cell's gap is 0.31 eV at Γ, but 0.04 eV on the spectrum's mesh, so a gap at Γ overstates its band gap.", "check_against_measurements": {"summary": "Against measurements on chalcogenide films and glasses, this method's mean error, and its root-mean-square error in a change, were: density 3% low and 4% (32 cases, and 1 with no value); Young's modulus 14% low and 20% (32 cases); index 7% high and 11% (18 cases); dielectric constant κ 4% high and 24% (8 cases, and 2 with no value); Tauc gap 22% low and 29% (27 cases). Over amorphous materials of all sorts, they were 1% high and 2% for 50 bond lengths, and 1% high and 13% for 53 coordination numbers. Between like materials the Tauc gap did no better than predicting no change. There were too few cases to judge dielectric constant κ. No formation energy or thermal conductivity was compared. The check didn't have the cap on the spectrum, or our DFT code's relaxation, spectra and levels, so the errors with those are untested.", "properties": {"density": {"bar": "met", "least_change_taken_as_resolved": "10%"}, "Young's modulus": {"bar": "missed, with an error in a change of 20%, against a bar of 13% and 44% for predicting no change", "least_change_taken_as_resolved": "22%"}, "refractive index": {"bar": "missed, with an error in a change of 11%, against a bar of 3.5% and 22% for predicting no change", "least_change_taken_as_resolved": "13%"}, "mean bond length": {"bar": "missed, with an error in a change of 2.7% among films, against a bar of 2% and 22% for predicting no change", "least_change_taken_as_resolved": "4%"}, "mean coordination number": {"bar": "missed, with an error in a change of 13% (15% among films), against a bar of 10% and 69% for predicting no change", "least_change_taken_as_resolved": "17%"}}, "failed": {"Tauc gap, between like materials": "an error in a change of 29%, against a bar of 9% and 24% for predicting no change"}}, "atoms_in_the_cell": {"As": 20, "Ge": 5, "Te": 72}, "density_g_per_cm3": 5.637, "youngs_modulus_gpa": null, "mean_coordination": 2.433, "mean_bond_length_angstrom": 2.725, "formation_energy_ev_per_atom": 0.109, "refractive_index": 5.052, "tauc_gap_ev": 0.484, "bulk_modulus_gpa": null, "shear_modulus_gpa": null, "hse06_gap_between_levels_at_gamma_ev": 0.472, "failures": ["It gave no response to a field. As VASP had left it, its gap in r²SCAN is under 0.25 eV, which is too narrow for a finite field."], "structure_from_the_learned_potential": {"cubic_cell_side_angstrom": 14.798, "positions_angstrom": {"As": [[9.604, 2.349, 6.995], [6.884, 11.579, 10.978], [12.158, 6.272, 8.24], [12.987, 1.581, 14.078], [1.005, 14.014, 4.366], [4.213, 3.931, 7.766], [6.505, 6.924, 1.447], [7.85, 3.416, 1.697], [0.553, 4.355, 7.506], [8.458, 1.603, 3.288], [4.074, 13.335, 1.89], [4.184, 12.255, 13.29], [2.37, 0.931, 7.234], [4.844, 10.399, 11.774], [13.097, 0.442, 1.452], [2.188, 2.879, 8.781], [3.329, 13.769, 11.538], [1.239, 1.259, 3.041], [10.537, 1.452, 11.635], [10.116, 3.836, 10.964]], "Ge": [[12.226, 1.014, 9.916], [4.824, 11.017, 2.36], [0.329, 4.742, 3.587], [13.133, 12.779, 11.843], [7.242, 8.463, 3.328]], "Te": [[2.931, 5.079, 3.232], [10.566, 14.387, 1.294], [3.992, 11.823, 8.544], [10.155, 10.764, 14.671], [9.713, 4.68, 5.81], [12.84, 10.201, 11.092], [2.632, 5.619, 6.482], [14.651, 2.518, 4.874], [6.026, 9.102, 13.784], [11.698, 4.974, 12.894], [2.756, 5.494, 0.385], [8.631, 9.865, 11.942], [6.774, 11.479, 7.163], [12.066, 8.678, 7.176], [9.701, 13.856, 5.401], [4.693, 5.428, 9.909], [2.76, 0.825, 13.36], [14.602, 7.027, 13.186], [4.673, 0.285, 8.384], [3.753, 10.329, 4.668], [0.696, 9.091, 8.05], [11.982, 13.265, 9.463], [7.374, 10.984, 2.704], [5.408, 8.112, 5.219], [11.744, 11.287, 2.229], [3.474, 9.026, 8.402], [4.091, 13.86, 4.475], [13.101, 14.247, 4.975], [12.584, 8.999, 13.604], [10.164, 5.845, 2.429], [3.868, 9.186, 0.788], [0.537, 14.386, 8.636], [12.578, 8.662, 2.165], [6.555, 14.232, 1.51], [2.341, 4.877, 11.337], [7.897, 4.184, 12.337], [13.232, 11.592, 5.651], [7.177, 1.365, 12.692], [7.551, 5.793, 7.522], [8.58, 0.466, 10.212], [7.088, 14.423, 6.632], [1.153, 12.293, 11.026], [4.153, 2.712, 11.82], [6.499, 5.01, 3.282], [10.113, 9.565, 9.275], [5.272, 4.981, 14.278], [8.878, 6.974, 0.283], [1.472, 10.758, 13.378], [14.648, 6.147, 9.374], [10.848, 2.509, 3.95], [7.627, 8.722, 7.994], [0.936, 8.486, 4.62], [10.683, 6.878, 10.332], [0.537, 8.524, 1.82], [13.821, 6.468, 5.055], [7.904, 3.181, 8.928], [12.051, 2.711, 7.988], [0.88, 12.148, 2.522], [14.654, 1.545, 10.672], [1.012, 11.754, 6.847], [0.308, 3.12, 14.555], [9.479, 11.231, 6.154], [5.788, 2.114, 0.586], [10.516, 13.299, 13.504], [9.643, 7.96, 4.249], [1.985, 8.362, 12.104], [10.931, 3.08, 14.768], [3.715, 1.813, 3.94], [6.891, 2.231, 5.302], [6.772, 13.073, 13.216], [13.724, 4.831, 1.415], [14.677, 13.505, 0.299]]}}, "structure_relaxed_by_dft": {"cubic_cell_side_angstrom": 14.819, "positions_angstrom": {"As": [[9.643, 2.368, 6.782], [6.719, 11.273, 10.968], [12.251, 6.478, 8.457], [13.652, 1.524, 13.788], [0.932, 14.09, 4.412], [4.256, 4.032, 7.657], [6.624, 6.9, 1.361], [7.914, 3.354, 1.692], [0.563, 4.366, 7.506], [8.504, 1.538, 3.314], [3.995, 13.376, 1.863], [4.032, 12.13, 13.353], [2.595, 0.931, 7.27], [4.615, 10.231, 11.838], [13.278, 0.792, 1.295], [2.283, 2.934, 8.723], [3.298, 13.655, 11.528], [1.161, 1.348, 3.118], [10.464, 1.307, 11.536], [9.808, 3.579, 10.74]], "Ge": [[12.21, 0.995, 9.791], [4.676, 11.017, 2.316], [0.325, 4.729, 3.643], [13.188, 12.985, 11.788], [7.167, 8.5, 3.249]], "Te": [[2.925, 5.13, 3.303], [10.688, 0.186, 1.1], [4.058, 11.784, 8.673], [10.181, 11.01, 0.238], [9.473, 4.873, 6.059], [12.697, 10.368, 11.362], [2.551, 5.728, 6.469], [14.688, 2.582, 5.064], [5.801, 8.853, 13.775], [13.227, 5.045, 11.837], [2.869, 5.64, 0.5], [8.54, 9.795, 12.195], [6.686, 11.385, 7.151], [12.108, 8.834, 7.368], [9.477, 13.472, 5.029], [4.792, 5.532, 9.753], [2.776, 0.761, 13.33], [14.52, 6.957, 13.736], [4.818, 0.513, 8.587], [3.663, 10.271, 4.651], [0.559, 9.197, 7.936], [12.123, 13.267, 9.312], [7.222, 11.032, 2.729], [5.371, 8.084, 5.137], [11.798, 11.576, 2.61], [3.42, 9.086, 8.485], [4.089, 13.895, 4.433], [13.063, 14.452, 4.874], [12.31, 9.341, 13.94], [10.269, 5.892, 2.478], [3.77, 9.055, 0.857], [0.63, 14.429, 8.514], [12.382, 8.868, 2.462], [6.511, 14.13, 1.36], [2.468, 4.934, 11.274], [8.172, 3.908, 12.794], [13.045, 11.79, 5.678], [7.154, 1.163, 12.718], [7.851, 5.674, 8.319], [8.48, 0.047, 10.256], [7.205, 14.308, 6.715], [1.053, 12.268, 10.929], [4.219, 2.725, 11.901], [6.572, 5.012, 3.208], [9.928, 9.515, 9.632], [5.193, 4.84, 14.125], [9.049, 6.969, 0.304], [1.25, 10.765, 13.323], [0.014, 6.394, 9.318], [10.789, 2.6, 4.155], [7.492, 8.785, 8.269], [0.835, 8.431, 4.571], [11.109, 7.063, 10.796], [0.302, 8.769, 1.781], [13.699, 6.472, 4.963], [7.906, 2.838, 9.092], [12.001, 2.796, 7.954], [0.875, 12.237, 2.553], [14.663, 1.619, 10.454], [0.93, 11.804, 6.589], [0.782, 3.155, 14.559], [9.353, 10.889, 6.031], [5.845, 1.985, 0.612], [10.382, 13.466, 13.673], [9.582, 8.151, 4.252], [1.756, 8.213, 12.33], [11.733, 3.371, 13.617], [3.678, 1.796, 3.876], [6.859, 2.034, 5.284], [6.622, 12.884, 13.11], [13.797, 4.515, 1.437], [14.575, 13.531, 0.325]]}}, "structure_as_vasp_had_left_it": {"cubic_cell_side_angstrom": 14.827, "positions_angstrom": {"As": [[9.633, 2.352, 6.771], [6.733, 11.304, 10.971], [12.249, 6.46, 8.49], [13.698, 1.491, 13.796], [0.951, 14.098, 4.431], [4.259, 4.025, 7.652], [6.616, 6.898, 1.353], [7.923, 3.362, 1.688], [0.56, 4.359, 7.491], [8.496, 1.526, 3.299], [3.971, 13.386, 1.851], [4.037, 12.139, 13.354], [2.582, 0.925, 7.257], [4.632, 10.245, 11.832], [13.306, 0.789, 1.304], [2.278, 2.928, 8.717], [3.299, 13.668, 11.529], [1.167, 1.347, 3.117], [10.467, 1.32, 11.534], [9.816, 3.59, 10.715]], "Ge": [[12.217, 1.001, 9.793], [4.657, 11.026, 2.311], [0.326, 4.738, 3.638], [13.193, 13.005, 11.82], [7.159, 8.515, 3.245]], "Te": [[2.938, 5.136, 3.299], [10.701, 0.225, 1.094], [4.034, 11.781, 8.665], [10.191, 11.04, 0.269], [9.495, 4.855, 6.024], [12.705, 10.38, 11.389], [2.555, 5.729, 6.466], [14.687, 2.582, 5.059], [5.821, 8.875, 13.78], [13.251, 5.056, 11.878], [2.885, 5.638, 0.489], [8.552, 9.83, 12.209], [6.662, 11.38, 7.164], [12.1, 8.81, 7.378], [9.478, 13.436, 5.018], [4.796, 5.524, 9.754], [2.8, 0.767, 13.339], [14.54, 6.976, 13.813], [4.815, 0.475, 8.561], [3.644, 10.274, 4.653], [0.544, 9.179, 7.941], [12.122, 13.273, 9.338], [7.207, 11.054, 2.727], [5.371, 8.095, 5.15], [11.81, 11.592, 2.658], [3.406, 9.07, 8.499], [4.088, 13.907, 4.425], [13.079, 14.476, 4.884], [12.316, 9.361, 13.978], [10.287, 5.906, 2.457], [3.767, 9.054, 0.848], [0.623, 14.426, 8.516], [12.372, 8.872, 2.485], [6.487, 14.15, 1.342], [2.464, 4.923, 11.272], [8.197, 3.934, 12.787], [13.032, 11.814, 5.713], [7.16, 1.183, 12.711], [7.873, 5.685, 8.292], [8.471, 0.051, 10.245], [7.194, 14.286, 6.702], [1.05, 12.28, 10.937], [4.234, 2.722, 11.882], [6.594, 5.024, 3.22], [9.946, 9.511, 9.654], [5.241, 4.877, 14.138], [9.047, 6.989, 0.294], [1.269, 10.778, 13.337], [0.017, 6.392, 9.317], [10.785, 2.589, 4.14], [7.51, 8.766, 8.284], [0.824, 8.431, 4.596], [11.14, 7.058, 10.847], [0.3, 8.784, 1.791], [13.683, 6.469, 4.961], [7.906, 2.836, 9.078], [12.0, 2.789, 7.94], [0.878, 12.228, 2.582], [14.672, 1.63, 10.452], [0.926, 11.814, 6.597], [0.806, 3.147, 14.563], [9.331, 10.855, 6.043], [5.839, 2.02, 0.596], [10.398, 13.485, 13.684], [9.58, 8.176, 4.259], [1.745, 8.215, 12.342], [11.755, 3.323, 13.605], [3.686, 1.813, 3.878], [6.861, 2.033, 5.279], [6.628, 12.916, 13.12], [13.802, 4.501, 1.429], [14.57, 13.508, 0.344]]}}, "notes_on_the_results": {"why_null": "Values of youngs_modulus_gpa, bulk_modulus_gpa and shear_modulus_gpa that aren't known to be sound are left out."}, "run_times": ["melt and quench on a learned NEP in LAMMPS, and an anneal on PET-MAD-S 1.6, 6 runs (97 to 103 atoms): 909 to 1,011 s each on 4 vCPUs (AMD EPYC).", "r²SCAN+rVV10 relaxation in our DFT code, 6 runs (97 to 103 atoms): 209 to 350 s each on 8 vCPUs (Intel Xeon).", "r²SCAN optical spectrum and HSE06 levels in our DFT code, 6 runs (97 to 103 atoms): 132 to 311 s each on 16 vCPUs (AMD EPYC, Intel Xeon)."]}